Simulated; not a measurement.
{"formula": "MnHfN2", "space_group": "I4_1/amd", "property": "Bader charges", "method": {"name": "r²SCAN, with Bader's analysis of the density", "program": "our DFT code", "known_error": "In our tests on over 100 crystals, our DFT code's and VASP's mean charges of an element differed by 0.01 e in the median, and by about 0.3 e at most, in perchlorates, where our DFT code's match a calculation with all the electrons."}, "notes": ["A Bader charge is not an oxidation state: in a salt it's usually smaller, and in an alloy it also counts how the atoms share the space.", "Our own script averages the atoms' charges, and gives any maximum of the density on a bond between two like atoms of a non-metal or metalloid to those atoms.", "Electrons between the atoms, as in an electride, count as an atom's unless the density has a maximum there.", "The values leave out spin–orbit coupling.", "The remaining notes are on the crystal's structure and ground state.", "r²SCAN can give a metal moments that are too large, or that the real one lacks, and can choose the wrong order."], "caution": "The crystal's structure or ground state is in some doubt; see the notes after the results.", "structure": {"origin_choice": 2, "cell": {"a": 4.38, "c": 9.415}, "sites": [["Mn", "4a", 0, 0.75, 0.125], ["Hf", "4b", 0, 0.25, 0.375], ["N", "8e", 0, 0.25, 0.1388]], "relaxed_in": "r²SCAN", "starting_structure": "a calculated one from the Alexandria database"}, "values": {"mean_charges_e": {"Mn": 1.32, "Hf": 2.37, "N": -1.85}, "mean_basin_volumes_Å3": {"Mn": 9.7, "Hf": 10.2, "N": 12.6}}, "ground_state": {"method": "r²SCAN", "program": "our DFT code", "energy_above_hull_meV_per_atom": 6, "magnetic_order": "ferromagnetic"}, "notes_on_the_results": {"notes": ["The remaining notes are on the crystal's structure and ground state.", "The gap depends on the magnetic order: on the k-points of the final runs in r²SCAN, an order with opposed spins at +13.7 meV per Mn has a gap of about 0.5 eV, where the given order has none."]}, "run_times": {"this_property": ["Our DFT code, r²SCAN single point with Bader charges (8 atoms, 1,024 k-points, spin-polarised): 56 s on 4 vCPUs (AMD EPYC)."]}}